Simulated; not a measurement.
{"formula": "Hf2Ga2Al", "space_group": "C2/m", "property": "orbital make-up of the electronic states", "method": {"name": "r²SCAN, with Löwdin's projections of the states", "program": "our DFT code", "known_error": "In our tests on 61 crystals, our DFT code and VASP agreed within 0.05 eV on a centre and 1 point on a share nine times in ten, but another choice of orbitals often changes a share by 10 to 60% of itself, and typically moves a centre by 0.1 eV, or by 0.3 for an early metal's d and 0.7 for a metal's p."}, "notes": ["Our DFT code projects the states on free atoms' orbitals, made orthogonal by Löwdin's method, and our own script averages over energy, so counts and shares are approximate.", "A shell's centre is the mean energy of the middle 80% of its filled states, over all its element's atoms, and its marks are the means around their 10% and 90% points. Its count includes its share of the bonds, so a formally empty shell has one too.", "Energies are from the Fermi level, and states are counted down to −17 eV. A shell may have gaps between its marks, so its centre is a mean and needn't be a level. Weight in a distant band can pull a mark far out, and the centre too.", "Densities of states are of both spins, and are converged to about 5%, except beside narrow peaks and in dips. Those at the Fermi level are averaged over about 0.1 eV, so beside a steep edge they take in its tail.", "The rest of the states lies in shells that aren't named, such as most elements' outer s, or in no orbital, as between the atoms. Most metals' empty p shells aren't projected on, so their neighbours' counts and shares take in part of that weight.", "These states are calculated without spin–orbit coupling, which would split Hf 5d."], "values": {"filled_shells": {"Hf 5d": {"electrons_per_atom": 3.1, "centre_eV": -2.02, "lower_mark_eV": -6.1, "upper_mark_eV": -0.4}, "Ga 4s": {"electrons_per_atom": 1.0, "centre_eV": -7.27, "lower_mark_eV": -9.9, "upper_mark_eV": -3.2}, "Ga 4p": {"electrons_per_atom": 2.4, "centre_eV": -3.28, "lower_mark_eV": -7.4, "upper_mark_eV": -1.1}, "Al 3p": {"electrons_per_atom": 2.2, "centre_eV": -3.88, "lower_mark_eV": -8.7, "upper_mark_eV": -1.1}}, "states_at_the_fermi_level_per_eV_per_atom": 0.4, "mean_states_per_eV_per_atom_in_ranges_from_the_fermi_level": {"−1.5 to 0 eV": 0.55, "−0.3 to 0 eV": 0.4, "0 to 0.3 eV": 0.36, "0 to 1.5 eV": 0.32}, "shares_at_the_fermi_level_percent": {"Hf 5d": 75, "Ga 4p": 13, "Al 3p": 6, "Ga 4s": 1, "the rest": 4}, "states_at_the_fermi_level_per_eV_per_atom_of_its_element": {"Hf 5d": 0.75, "Ga 4s": 0.012, "Ga 4p": 0.13, "Al 3p": 0.12}}, "structure": {"cell": {"a": 10.269, "b": 3.933, "c": 9.745, "beta": 115.94}, "sites": [["Hf", "4i", 0.0132, 0, 0.1815], ["Hf", "4i", 0.1921, 0, 0.6093], ["Ga", "4i", 0.3642, 0, 0.9396], ["Ga", "4i", 0.4611, 0, 0.6031], ["Al", "4i", 0.2936, 0, 0.1693]], "relaxed_in": "r²SCAN", "starting_structure": "a calculated one from the Alexandria database"}, "ground_state": {"method": "r²SCAN", "program": "our DFT code", "energy_above_hull_meV_per_atom": 32, "magnetic_order": "none"}, "notes_on_the_results": {"notes": ["Within 1.5 eV of the Fermi level the density of states, per eV and atom and averaged over about 0.1 eV, is highest (0.74) at −1.20 eV. Within 1.5 eV of the Fermi level it is lowest (0.23) at +0.70 eV.", "The remaining notes are on the crystal's structure and ground state.", "The crystal lies 32 meV per atom above another structure of this formula, one from OQMD in space group Fdd2."]}, "run_times": {"this_property": ["Our DFT code, r²SCAN single point with density of states (10 atoms, 10×10×10 k-mesh, 18×18×18 k-mesh for the density of states): 3.5 min on 16 vCPUs (Intel Xeon)."]}}